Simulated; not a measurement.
{"material": "amorphous Al₆₀Si₄₀ oxynitride with 27% N", "nominal_atomic_percent": {"Al": 24.02, "N": 16.19, "O": 43.77, "Si": 16.01}, "how_its_cells_were_made": "The learned potential PET-MAD-S 1.6 cooled 6 melts of about 100 atoms (starting temperature 3900 to 4100 K) at 86 to 91 K/ps, with its pressure corrected to DFT's, to 45% of their starting temperature, and then to 300 K in a few ps. VASP, in r²SCAN+rVV10 without spin, then relaxed each glass's atoms and volume at 0 K. Springs kept the hot anions from pairing. So fast a quench leaves more disorder than a real glass has, and the composition may really crystallise or unmix.", "cell": "Number 3 of 6. One cell's values scatter about the glass's.", "atoms_in_the_cell": {"Al": 24, "N": 16, "O": 44, "Si": 16}, "structure": {"method": "A learned potential's quench, last relaxed in r²SCAN+rVV10 by our DFT code.", "cubic_cell_side_angstrom": 10.576, "positions_angstrom": {"Al": [[4.58, 1.77, 1.23], [0.5, 7.65, 10.4], [3.15, 2.38, 7.04], [1.78, 0.98, 2.4], [7.92, 2.9, 8.01], [8.31, 5.46, 2.14], [9.7, 0.69, 8.38], [0.39, 4.61, 0.82], [9.79, 1.22, 5.51], [2.48, 2.78, 10.4], [5.16, 7.46, 6.33], [2.02, 10.37, 4.95], [5.77, 6.13, 3.49], [2.98, 4.95, 2.57], [4.32, 5.47, 8.08], [3.79, 2.54, 4.03], [3.08, 8.01, 8.99], [9.77, 8.92, 5.16], [6.01, 1.89, 5.92], [9.38, 2.52, 2.76], [0.33, 3.34, 7.89], [10.37, 8.7, 8.07], [0.99, 3.66, 4.88], [9.89, 5.84, 6.25]], "N": [[4.92, 2.9, 2.6], [0.19, 5.29, 4.83], [0.72, 3.01, 9.77], [1.27, 7.64, 8.67], [6.71, 1.77, 4.29], [8.38, 10.32, 5.09], [0.14, 5.12, 7.68], [9.57, 7.75, 6.67], [9.42, 0.86, 10.15], [8.03, 5.74, 6.19], [6.75, 8.36, 6.56], [9.51, 2.12, 7.3], [2.16, 6.45, 3.33], [10.37, 7.93, 3.75], [5.96, 4.53, 4.41], [10.36, 2.41, 4.29]], "O": [[4.33, 2.33, 5.71], [7.86, 3.74, 2.74], [5.48, 5.68, 6.7], [2.82, 1.5, 1.08], [9.75, 8.73, 9.84], [4.34, 3.57, 7.92], [6.4, 0.52, 6.87], [2.76, 1.11, 3.9], [6.57, 2.34, 9.04], [5.72, 8.14, 1.07], [4.52, 5.99, 2.12], [7.47, 9.69, 0.26], [2.56, 3.8, 3.92], [0.32, 10.31, 5.56], [8.34, 4.29, 8.92], [1.12, 8.16, 1.29], [0.34, 1.56, 1.66], [9.63, 3.41, 1.09], [4.66, 7.16, 4.59], [0.69, 10.36, 8.25], [8.44, 1.08, 2.53], [3.48, 7.33, 10.55], [4.35, 2.94, 10.41], [7.34, 6.55, 3.04], [5.8, 4.97, 9.33], [1.25, 10.04, 3.09], [9.6, 9.55, 1.71], [6.86, 3.32, 6.62], [7.84, 5.7, 0.48], [2.66, 0.5, 6.58], [1.61, 3.09, 6.55], [3.21, 9.71, 8.9], [8.71, 9.97, 7.72], [10.21, 5.63, 2.21], [7.65, 6.85, 8.65], [2.12, 4.21, 1.17], [2.68, 5.29, 8.77], [3.68, 8.45, 2.52], [4.1, 7.28, 7.75], [2.72, 8.75, 5.02], [6.7, 9.78, 2.93], [0.45, 5.9, 10.23], [2.7, 1.69, 8.7], [5.29, 0.26, 0.99]], "Si": [[6.41, 3.21, 3.4], [6.28, 9.64, 1.35], [9.04, 9.92, 0.26], [7.46, 9.93, 6.58], [2.31, 0.19, 8.15], [5.35, 3.33, 9.2], [7.53, 0.41, 3.66], [1.18, 5.9, 8.66], [7.49, 5.49, 9.54], [4.28, 7.5, 1.33], [0.45, 6.34, 3.59], [3.17, 7.7, 3.89], [6.67, 4.82, 5.91], [7.92, 7.2, 7.06], [10.3, 2.11, 0.25], [0.29, 8.89, 2.45]]}}, "density": {"method": "The volume that VASP's r²SCAN+rVV10 gave after the learned potential's quench.", "known_error": "It was 4% from the measured density (root mean square) in 45 oxide glasses and dense films.", "g_per_cm3": 2.84}, "thermal_conductivity": {"method": "Calculated by the harmonic theory of Allen and Feldman, in r²SCAN+rVV10 without spin, by our plane-wave PAW DFT code. That relaxed the cell's atoms again at its volume, to 0.003 eV/Å, and found its force constants by perturbation theory, at 500 eV and Γ. They were interpolated to 4×4×4 wavevectors, with the long-ranged forces of the Born charges. A mode's diffusivity sums its couplings to the others by the heat flux, and we gave that sum's delta function a Gaussian's standard deviation of 1.6 meV, which is four spacings of the lower half of the modes. The modes have Bose–Einstein statistics, and the structure is frozen at every temperature. Anharmonicity, the long free paths of sound waves, any electrons' heat and a film's interfaces are left out.", "known_error": "It usually reads low, and it failed its check on films. For about 55 bulk oxide glasses at room temperature, it gave a median 0.8 of the measured value, and 0.65 to 1.1 for eight in ten. About a quarter of those were measured as diffusivities, which we multiplied by our own heat capacities. For 19 oxide and nitride films the median was 0.8 too, but that range was 0.5 to 1.6, and it predicted the changes between one laboratory's films no better than assuming none. In–Zn and In–Ga–Zn oxides read 0.45 to 0.75, and no oxide of Hf or Zr could be checked. Other temperatures are nearly unchecked, and the cold values can be much lower still, as Si₃N₄'s was at 100 K.", "cautions": ["Some of these results are doubtful; see the notes after them."], "at_300_k_w_per_m_k": 1.24, "along_x_y_and_z_at_300_k_w_per_m_k": [1.2, 1.3, 1.23], "by_temperature_w_per_m_k": {"100 K": 0.502, "150 K": 0.779, "200 K": 0.984, "250 K": 1.13, "300 K": 1.24, "400 K": 1.39, "500 K": 1.47, "600 K": 1.53}, "notes_on_the_results": {"cautions": ["In this cell, halving or doubling the Gaussian changes the value at 100 K by 11%."]}}, "dielectric_response": {"method": "Perturbation theory in r²SCAN+rVV10 by our DFT code, on a shifted 2×2×2 mesh, with the ions' part from the harmonic modes at Γ. One soft mode can dominate that part in a cell.", "known_error": "These weren't themselves checked against measurements. In 356 oxide cells both constants were a median 2% above those of a method in VASP, whose static constant erred by about 25% against measured oxides. That one was 1.6 to 1.8 times too high for five of nine films with much La or Zr, and only 0.4 to 0.6 of the four highest measured constants, those of Nb₂O₅, SrTa₂O₆, LaLuO₃ and a bismuth borate.", "electronic_dielectric_constant": 2.92, "static_dielectric_constant": 6.83, "mean_born_charges_e": {"Al": 2.72, "N": -2.18, "O": -1.83, "Si": 3.13}}, "run_times": ["r²SCAN+rVV10 relaxation, perturbation theory with a field and Allen–Feldman sums in our DFT code (100 atoms): 413 s on 16 vCPUs (AMD EPYC)."]}